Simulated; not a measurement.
{"formula": "RhIr2Ga8", "space_group": "C2/m", "property": "Bader charges", "method": {"name": "r²SCAN, with Bader's analysis of the density", "program": "our DFT code", "known_error": "In our tests on over 100 crystals, our DFT code's and VASP's mean charges of an element differed by 0.01 e in the median, and by about 0.3 e at most, in perchlorates, where our DFT code's match a calculation with all the electrons."}, "notes": ["Sites are numbered by element in the order of the structure's list, and are given only where an element's atoms differ by 0.05 e or more.", "A Bader charge is not an oxidation state: in a salt it's usually smaller, and in an alloy it also counts how the atoms share the space.", "Our own script averages the atoms' charges, and gives any maximum of the density on a bond between two like atoms of a non-metal or metalloid to those atoms.", "Electrons between the atoms, as in an electride, count as an atom's unless the density has a maximum there.", "The values leave out spin–orbit coupling."], "values": {"mean_charges_e": {"Rh": -0.77, "Ir": -1.26, "Ga": 0.41}, "charges_of_unlike_sites_e": {"Ga1": 0.53, "Ga2": 0.24, "Ga3": 0.44}, "mean_basin_volumes_Å3": {"Rh": 18.4, "Ir": 21.5, "Ga": 15.0}}, "structure": {"cell": {"a": 8.627, "b": 10.034, "c": 4.4, "beta": 107.72}, "sites": [["Rh", "2a", 0, 0, 0], ["Ir", "4g", 0, 0.2813, 0], ["Ga", "4h", 0, 0.1485, 0.5], ["Ga", "4i", 0.4117, 0, 0.7046], ["Ga", "8j", 0.2393, 0.3638, 0.8306]], "relaxed_in": "r²SCAN", "starting_structure": "a calculated one from the Alexandria database"}, "ground_state": {"method": "r²SCAN", "program": "our DFT code", "energy_above_hull_meV_per_atom": 113, "magnetic_order": "none"}, "run_times": {"this_property": ["Our DFT code, r²SCAN single point with Bader charges (11 atoms, 539 k-points): 25 s on 16 vCPUs (Intel Xeon)."]}}